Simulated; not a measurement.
{"formula": "SrCa(CO3)2", "space_group": "Pmc2_1", "property": "point defect", "of": {"defect": "O vacancy", "site": ["O", "2b", 0.5, 0.1504, 0.881]}, "method": {"name": "r²SCAN supercell at one k-point, searched from several starting structures in PBEsol, corrected for its size, and set against HSE06's band edges", "program": "VASP 6.6.1, with our DFT code for the band edges and the permittivity, and pydefect 0.10.1 for the correction", "known_error": "Seven anion vacancies' levels were 0.6 eV from measured ones on average; formation energies were 0.5 eV off for Schottky and Frenkel pairs, nearly all in halides, and a like calculation of neutral oxygen vacancies was 0.8 eV off."}, "notes": ["The remaining notes are on the crystal's structure and ground state.", "The gap in r²SCAN is typically 20 to 30% too narrow, by our tests."], "caution": "Some of these results are doubtful; see the notes after them.", "values": {"host_band_gap_eV": 6.79, "stable_charges": [2, 1, 0, -1, -2], "transition_levels": [{"charges": "+2/+1", "above_valence_band_eV": 2.08, "below_conduction_band_eV": 4.71}, {"charges": "+1/0", "above_valence_band_eV": 2.68, "below_conduction_band_eV": 4.11}, {"charges": "0/-1", "above_valence_band_eV": 5.75, "below_conduction_band_eV": 1.03}, {"charges": "-1/-2", "above_valence_band_eV": 6.53, "below_conduction_band_eV": 0.26}], "formation_energy_with_fermi_level_at_valence_band_top_eV": {"+2": -2.74, "+1": -0.66, "0": 2.02, "-1": 7.77, "-2": 14.3}, "formation_energy_with_fermi_level_in_mid_gap_eV": 2.02, "growth_for_these_energies": {"favours_the_defect": "most", "chemical_potentials_from_elements_at_0_K_eV": {"O": -2.87}, "in_equilibrium_with": ["elemental C", "solid CaCO₃ from the Materials Project", "solid CaO from the Materials Project"]}, "opposite_growth": {"chemical_potentials_from_elements_at_0_K_eV": {"O": -1.1}, "in_equilibrium_with": ["O₂ gas at 1000 K and 1 bar"], "adds_to_formation_energy_eV": 1.76}, "unpaired_electrons": {"+2": 0, "+1": 1, "0": 0, "-1": 1, "-2": 0}, "capture_of_a_carrier": {"charge_before": 1, "captures": "electron", "zero_phonon_line_eV": 4.1, "relaxation_energy_eV": 1.8, "mean_phonon_energy_meV": 101, "huang_rhys_factor": 17.8, "classical_barrier_to_nonradiative_capture_eV": 0.74, "emission_peak_if_radiative_eV": 2.31, "emission_width_at_300_K_eV": 1.02}}, "structure": {"cell": {"a": 5.246, "b": 6.393, "c": 7.343}, "sites": [["Sr", "2a", 0, 0.1115, 0], ["Ca", "2b", 0.5, 0.4823, 0.2947], ["C", "2a", 0, 0.4139, 0.5835], ["C", "2b", 0.5, 0.0383, 0.3222], ["O", "2a", 0, 0.2436, 0.6702], ["O", "2b", 0.5, 0.1504, 0.881], ["O", "4c", 0.211, 0.4923, 0.041], ["O", "4c", 0.2884, 0.1372, 0.2967]], "relaxed_in": "r²SCAN", "starting_structure": "a calculated one from the Materials Project"}, "ground_state": {"method": "r²SCAN", "program": "our DFT code", "energy_above_hull_meV_per_atom": 3, "magnetic_order": "none"}, "notes_on_the_results": {"notes": ["Charges from +2 to −2 were calculated, in a supercell of 80 atoms whose images lie 10.5 Å apart. There, at one mean-value k-point, away from Γ, VASP relaxed eleven defect structures with PBEsol, and then, with r²SCAN, the best at each charge that the defect held. A relaxation stops, often at its first step in the second functional, once it is predicted to gain under 4 meV more in the first or 8 meV in the second, and that gain is counted. One that runs out of steps may have up to 50 meV left. The size correction (after Kumagai and Oba) uses a static permittivity of 6.3 to 9.4 by axis. Of two sites it is on the one that is lowest at a charge of +2, by 0.53 eV in PBEsol. Its other charges were started only there, and on another site its levels may differ. Of the four sites that O has, only three were calculated.", "Aligned by the mean electrostatic potential, HSE06's valence-band top lies 0.88 eV below r²SCAN's, and its conduction-band bottom 0.43 eV above r²SCAN's, whose gap is 5.48 eV with the supercell's settings. Unless it is said below, a deep level stays put while those edges move, so its depth changes by that edge's shift.", "At a charge of +2, its nearest C (at first 1.28 Å away) moves about 0.45 Å outwards. At a charge of +1, with one unpaired electron and 96% of the atoms' spin on one C and two O, its nearest C (at first 1.28 Å away) moves about 0.05 Å outwards. At a charge of 0, its nearest C (at first 1.28 Å away) moves about 0.15 Å inwards. At a charge of −1, with one unpaired electron and 56% of the atoms' spin on one C, its nearest C (at first 1.28 Å away) moves about 0.25 Å inwards. At a charge of −2, its nearest C (at first 1.28 Å away) moves about 0.1 Å inwards.", "These energies put the crystal 3 meV per atom above its competing phases of other formulas, which is within the functional's error, so it is taken as level with them, which narrows the chemical potentials' range or fixes them.", "At a charge of +1 the defect can capture an electron from the conduction-band bottom, which frees 4.10 eV. The atoms then move, by 3.6 amu^½ Å in mass-weighted distance, and give 1.80 eV to phonons, so the emission peaks at 2.31 eV. Of that relaxation, 0.48 eV is the correction for the cell's size, mostly for the ions' polarisation beyond it. The motion and its forces are only those within the cell. By the forces that set off that motion, the phonons' mean energy is 101 meV, and so the Huang–Rhys factor is 18. That makes the band 1.00 eV wide at half its height in the cold, and 1.02 eV at 300 K. The two states' parabolas cross 0.74 eV up, which is the classical barrier to capture without light. Any error in HSE06's gap passes into these energies. Stiff modes rule the phonons' mean energy, so the Huang–Rhys factor is a lower bound. The electron is taken from its band's edge, though by this method it first traps itself in this crystal, by 1.77 eV, which would lower the zero-phonon line by as much. In our tests in GaN, this method's emission peaks were 0.15 to 0.9 eV too low.", "It didn't settle on every site, so a lower one may have been missed. That near the conduction-band bottom, and at so high a charge, (−1/−2) may not lie in the gap at all, given the error of the correction for the cell's size.", "O₂ is taken as no richer than at 1000 K and 1 bar, and all else is at 0 K. With the Fermi level less than 1.37 eV above the valence-band top its energy is below zero, so it would form until it had pushed the Fermi level back.", "The level (−1/−2) lies inside r²SCAN's own conduction band, and would leave the gap if it moved with that edge to HSE06's. By this method, the last electron at a charge of −1 and −2 is bound hardly more deeply, if at all, than one that traps itself in the perfect crystal, which gains 1.77 eV with its self-interaction avoided. So it may belong or pass to the host, and those charges may not be stable. HSE06 often makes so wide a gap too narrow, by a few tenths of an eV or, in the widest, by over 2 eV, so levels may lie further from one edge or both than is given, and one just inside the true gap may be missed. The edges' error also passes into the formation energies of charged states, and of those with a shallow or localised carrier."]}, "run_times": {"this_property": ["Our DFT code, r²SCAN single point (20 atoms, 54 k-points): 20 s on 4 vCPUs (AMD EPYC).", "Our DFT code, HSE06 single point with band energies (20 atoms, 24 k-points, bands at 2 k-points): 55 s on 16 vCPUs (AMD EPYC).", "Our DFT code, r²SCAN single point with band energies (20 atoms, 72 k-points, bands at 4 k-points): 20 s on 4 vCPUs (AMD EPYC).", "Our DFT code, r²SCAN DFPT Γ-point phonons, permittivity and Born charges with their ground state (20 atoms, 54 k-points, further k-points of its own for the field's response): 51 s on 16 vCPUs (AMD EPYC).", "pydefect, finite-size charge corrections, 14 runs: 2 to 3 s each on 4 vCPUs (AMD EPYC), summing to 29 s.", "Its runs, timed or not, include those on the perfect crystal, and any on an element, but not those behind its hull of competing phases."]}}